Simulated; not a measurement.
{"formula": "BaO", "space_group": "Fm-3m", "property": "core-level shift in X-ray photoemission", "of": {"line": "Ba 3d", "reference": "barium, in space group 229"}, "method": {"name": "r²SCAN without spin–orbit coupling, with a core electron taken out of one atom in a supercell of 32 atoms, and the valence electrons relaxed (ΔSCF). Our own script subtracts the reference crystal's result", "program": "VASP 6.6.1, with our DFT code and pydefect 0.10.1 for a charged supercell's images", "known_error": "In our tests on 16 lines of oxides with a gap, 11 shifts were 0.4 to 1.5 eV above the measured ones, by 1.1 on average, and the others, which were Ti's and those of the narrow-gap Bi₂O₂Se, were up to 0.8 below them."}, "notes": ["The hole leaves the supercell charged. The screening part includes a correction of +0.61 eV for its periodic images, with the electrons' permittivity of 3.9 that our DFT code gives in r²SCAN.", "Counted from the valence band's top, as the known error's measurements of such crystals are too, a shift tells as much of that top as of the atom's charge. Counted from the Fermi level, as most spectra are, the line would lie higher by up to that top's real distance from the conduction band. The top is r²SCAN's, whose error differs between kinds of state, so a small shift between two crystals with unlike tops may be the functional's.", "A positive shift is a higher binding energy than the reference's. The initial-state part is from the level's depth in the ground state, and the screening part is positive where the hole is screened less well than in the reference. Satellites, vibrations and surfaces are left out.", "The level's depth is from the crystal's own cell, and the screening part from two runs of the supercell with the same settings, with the hole and without. There the hole's atom is a species of its own, and the others may have softer PAW files.", "The reference was calculated at its measured structure.", "The remaining notes are on the crystal's structure and ground state.", "The gap in r²SCAN is typically 20 to 30% too narrow, by our tests."], "structure": {"cell": {"a": 5.544}, "sites": [["Ba", "4a", 0, 0, 0], ["O", "4b", 0.5, 0.5, 0.5]], "relaxed_in": "r²SCAN", "starting_structure": "a measured one from the Crystallography Open Database"}, "values": {"binding_energy_from_the_valence_band_top_eV": 778.37, "binding_energy_shift_eV": -2.13, "initial_state_part_eV": -3.84, "screening_part_eV": 1.71, "counted_from": "the valence band's top", "reference_counted_from": "the Fermi level"}, "ground_state": {"method": "r²SCAN", "program": "our DFT code", "energy_above_hull_meV_per_atom": 0, "magnetic_order": "none"}, "run_times": {"this_property": ["Our DFT code, r²SCAN DFPT permittivity and Born charges with their ground state (2 atoms, 432 k-points, 432-point k-mesh for the density and further k-points of its own for the field's response): 4 s on 4 vCPUs (AMD EPYC).", "pydefect, image-charge correction: 2 s on 4 vCPUs (AMD EPYC).", "Its runs, timed or not, include those on its reference."]}}